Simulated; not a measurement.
{"formula": "PI3", "space_group": "P6_3", "property": "electric field gradients and quadrupole couplings", "method": {"name": "r²SCAN+rVV10", "program": "dft", "known_error": "In our tests on 74 crystals, 83 quadrupole couplings of various elements lay typically 10% from the measured ones, and within 25% four times in five, though small ones can be far off."}, "notes": ["The gradients are for atoms at rest. Vzz is the tensor's principal value of largest size. A coupling is the size of eQVzz/h, for the isotope's tabulated quadrupole moment Q (Stone, IAEA, INDC(NDS)-0833, 2021).", "Spin–orbit coupling is left out, which can move the gradients at and beside I. In our tests it moved some heavy elements' by next to nothing, and Bi's in Bi₂Se₃ by over half.", "The remaining notes are on the crystal's structure and ground state.", "A real form can lie above another if it is made at high pressure or temperature. DFT can also misrank two forms, as r²SCAN puts rutile above anatase, and hcp Co above bcc.", "In a crystal of molecules, the gap in r²SCAN+rVV10 was typically 35 to 45% narrower than by G₀W₀ in our tests.", "With spin–orbit coupling a gap in r²SCAN+rVV10 is usually too narrow, so it needn't be nearer the real one than the gap without."], "values": {"sites": {"P": {"Vzz_1e21_V_per_m2": -6.51, "asymmetry": 0.0}, "I": {"Vzz_1e21_V_per_m2": 89.8, "asymmetry": 0.09, "Vzz_axis": "towards a neighbouring P", "isotope": "127I", "quadrupole_coupling_size_MHz": 1494, "highest_NQR_line_MHz": 447}}}, "structure": {"cell": {"a": 7.066, "c": 7.301}, "sites": [["P", "2b", "1/3", "2/3", 0], ["I", "6c", 0.025, 0.3398, 0.8561]], "relaxed_in": "r²SCAN+rVV10", "starting_structure": "a calculated one from the Materials Project"}, "ground_state": {"method": "r²SCAN+rVV10", "program": "dft", "energy_above_hull_meV_per_atom": 12, "magnetic_order": "none"}, "notes_on_the_results": {"notes": ["Among the atoms of I, Vzz lies along 6 different directions.", "By Löwdin's projections, I's p orbital along the axis of Vzz holds 1.24 electrons, and the two across it 1.91 each on average. These counts move charge from anions to cations, so they compare only between sites with like neighbours, and to about 0.03 electron. In our tests such counts followed large changes of a gradient, but not always those of about 10%.", "The remaining notes are on the crystal's structure and ground state.", "Another structure of this formula, one built by analogy with a form of AsI₃, in space group R-3, lies 11 meV per atom below the crystal."]}, "run_times": {"this_property": ["r²SCAN+rVV10 single point with electric field gradients (8 atoms, 135 k-points): 19 s on 4 vCPUs (AMD EPYC).", "r²SCAN+rVV10 single point (8 atoms, 135 k-points): 22 s on 4 vCPUs (AMD EPYC).", "Together these used 2.7 vCPU-minutes."]}}